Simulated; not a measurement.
{"material": "amorphous SiO₂/largely crystalline HfO₂ with an oxide layer of 50% V and 50% Y", "family": "dipole layers between amorphous silica and largely crystalline hafnia", "design": {"dopant": "V", "codopant": "Y", "share": 50}, "added_cations_1e14_per_cm2": {"V": 3.63, "Y": 3.63}, "method": "Learned potentials made this structure. NEP89 quenched the two films, and PET-MAD relaxed them, and then, with every mass set to 25 u, melted the middle of the stack at 5000 K, held it at 3200 K for 4.5 ps, cooled it to 1400 K in 9 ps and then to 100 K, and relaxed it. r²SCAN at 500 eV (PAW, Γ point, dipole correction) then relaxed it for up to 12 steps, towards 0.12 eV/Å. Atoms tagged 0 stayed where the potentials put them, and those tagged 2 moved as one body. The undoped stacks' and crystalline oxides' values were calculated beforehand in the DFT code, with the same PAW files. A threshold shift is the vacuum step of a blank, which is the same stack with a layer of HfO₂, less this stack's.", "check_against_measurements": "This method missed its check: for six elements, differences between mean shifts were 0.32 V off, where 0.25 was allowed and predicting no change gives 0.44. That supports a large change's direction, and not its size. The other quantities are unchecked. No measured shift was compared for V. Measured with Y alone, in other stacks: −0.14 V for 0.1 nm of its oxide, and −0.22 V for 0.7 nm (Zheng et al., IEEE Transactions on Electron Devices, 2022).", "limits": "There is no silicon channel, gate metal or fixed charge, and the layer was put at the interface by hand. The potentials have no explicit long-range electrostatics. PET-MAD's energies favour large dipoles more than r²SCAN's do, so it probably exaggerates differences between layers. The slab's free faces can set its gap. The melt's height is fixed by an assumed volume for each oxide, which the added thickness mostly repeats.", "note": "This is one small glass. Its step scatters from glass to glass by 0.6 to 1.2 V, depending on the layer, so only the mean of many is a prediction. A state's shares are as the DFT code divides it among the atoms, and another division would give other shares.", "zero_of_the_shifts": "The blank only adds HfO₂ to HfO₂, which should shift nothing, yet its vacuum step lies 0.26 ± 0.05 V from that of the stack with no layer, for an unknown cause. So the zero of these shifts is unsure by about that much, and those from the blank were mostly more negative than the measured ones. This layer's mean shift is negative from the blank and positive from the stack with no layer, so the calculation doesn't show which way it moves a threshold.", "threshold_shift_of_all_cells_V": {"mean": -0.261, "standard_error": 0.068, "cells": 127, "mean_from_the_stack_with_no_layer": 0.007}, "r2SCAN": {"vacuum_step_hafnia_less_silica_eV": -1.584, "slab_gap_eV": 2.039, "highest_filled_state_shares": {"O": 0.96, "Si": 0.0, "Hf": 0.04, "Y": 0.0, "V": 0.0}, "lowest_empty_state_shares": {"O": 0.29, "Si": 0.0, "Hf": 0.03, "Y": 0.0, "V": 0.68}, "threshold_shift_V": -0.118, "largest_force_left_eV_per_angstrom": 0.096, "dopants": {"V": {"effective_coordination_number": 3.81, "oxygen_bond_angstrom": 1.712, "share_of_its_oxygens_on_Si": 0.19, "share_of_its_oxygens_on_Hf": 0.56}, "Y": {"effective_coordination_number": 4.89, "oxygen_bond_angstrom": 2.237, "share_of_its_oxygens_on_Si": 0.42, "share_of_its_oxygens_on_Hf": 0.63}}, "Si_O_Si_bridges": 41, "oxygens_on_one_Si": 14, "O_O_bonds": 0}, "structure_from_the_learned_potentials": {"cell_angstrom": [10.5, 10.5, 30.0], "elements": "O O O O O Si Si Si Si O Si Si O O O O O O O O Si Si O O Si Si O O O O Si O O Si Si O O Si O O Si Si Si Si O Si O O O O O O Si Si O O O Si O O O O O Si O O O O O Si O O Hf O Hf Hf Hf Hf O O O O O O O O O O O Hf O O O O O O O O O O O O O O Hf Hf Hf O O O O O Hf Hf Hf O O O O O Hf Hf Hf Hf Hf Hf O Hf O Hf Hf O O O O O Hf Hf O O Hf O O O Y O O O O O Y O O O O O O V O O V O Y O V V Y O", "tags": "011010011110010011100101011000111100001111111011100001110000000000111001221111211121211221222121121212211212212121211212122122221122111121222112111111111111111111111111", "positions_angstrom": [[1.5, 6.109, 8.823], [0.991, 3.537, 10.724], [10.374, 9.714, 11.904], [9.453, 1.032, 5.496], [6.092, 5.621, 14.236], [4.208, 8.184, 6.501], [9.647, 2.476, 6.291], [10.154, 5.422, 16.631], [0.73, 8.623, 11.128], [3.584, 6.917, 10.19], [7.448, 4.202, 9.819], [3.072, 6.487, 8.69], [7.533, 4.379, 8.192], [9.884, 4.728, 12.303], [8.498, 3.562, 5.878], [2.8, 2.696, 7.815], [2.194, 1.378, 10.138], [9.825, 5.245, 9.562], [2.877, 9.634, 15.798], [9.347, 2.106, 7.854], [7.524, 4.675, 6.606], [10.001, 4.169, 10.769], [7.769, 8.031, 7.935], [2.245, 2.489, 12.784], [6.704, 9.218, 7.965], [0.02, 6.611, 9.116], [3.554, 6.452, 15.135], [3.265, 4.152, 5.731], [8.193, 6.123, 6.222], [9.105, 8.671, 5.695], [2.272, 2.664, 11.14], [3.913, 1.206, 14.648], [9.178, 0.507, 10.0], [4.333, 10.276, 15.382], [9.963, 10.041, 6.008], [0.976, 9.902, 5.488], [5.645, 8.907, 6.78], [2.952, 1.328, 8.68], [4.146, 9.418, 11.127], [9.519, 1.591, 12.499], [5.232, 2.761, 11.215], [3.03, 8.299, 10.845], [9.2, 0.313, 11.607], [2.609, 2.149, 14.361], [7.35, 5.47, 10.82], [2.338, 2.895, 6.259], [5.42, 1.11, 11.244], [5.512, 3.395, 12.667], [3.724, 3.265, 10.808], [3.351, 7.867, 7.854], [0.69, 3.065, 6.126], [9.98, 10.101, 7.63], [4.397, 5.188, 6.369], [5.06, 10.408, 10.193], [5.194, 10.35, 16.78], [1.951, 7.985, 12.076], [5.934, 4.643, 6.166], [2.359, 10.478, 6.103], [3.961, 5.355, 7.938], [3.424, 9.337, 5.681], [2.252, 0.192, 7.735], [2.692, 1.472, 5.509], [4.458, 0.77, 8.944], [8.807, 7.499, 6.828], [10.143, 7.243, 7.691], [4.354, 6.725, 5.754], [10.237, 7.569, 10.402], [8.703, 3.272, 10.391], [6.138, 3.273, 10.004], [9.003, 0.622, 8.411], [7.481, 0.161, 7.982], [1.822, 9.018, 9.959], [3.934, 4.892, 24.083], [5.084, 3.142, 24.508], [5.111, 6.519, 18.831], [6.224, 3.038, 17.867], [7.797, 8.209, 20.405], [0.32, 5.694, 19.47], [10.334, 3.151, 24.512], [0.785, 6.372, 17.404], [1.363, 6.881, 20.662], [3.597, 5.556, 17.781], [2.642, 3.149, 24.459], [0.122, 8.988, 15.493], [5.405, 4.893, 22.694], [1.178, 9.837, 20.782], [6.741, 6.524, 20.844], [5.404, 8.394, 22.691], [10.331, 10.15, 24.507], [5.163, 9.936, 18.87], [7.889, 10.149, 24.457], [7.931, 8.398, 22.5], [5.406, 1.396, 22.689], [6.355, 8.328, 18.958], [2.64, 10.146, 24.454], [3.981, 9.996, 20.364], [8.174, 2.817, 18.715], [2.684, 1.401, 22.499], [1.347, 4.053, 18.684], [2.682, 8.4, 22.495], [3.733, 8.291, 18.407], [5.082, 10.145, 24.504], [5.079, 6.643, 24.506], [1.56, 1.886, 17.446], [2.879, 3.594, 17.371], [1.27, 10.151, 22.981], [0.952, 0.253, 16.339], [7.933, 4.897, 22.502], [10.33, 6.647, 24.508], [1.184, 1.42, 14.724], [7.888, 6.651, 24.457], [6.938, 10.146, 20.83], [6.523, 3.145, 22.982], [7.895, 1.433, 20.317], [1.273, 3.151, 22.983], [1.118, 9.638, 18.151], [6.406, 4.902, 18.769], [7.934, 1.4, 22.501], [9.684, 1.037, 16.994], [7.892, 3.148, 24.459], [10.207, 2.883, 18.117], [3.932, 8.394, 24.08], [9.183, 8.398, 24.085], [7.912, 4.833, 20.246], [6.519, 6.645, 22.983], [9.186, 4.897, 24.086], [2.638, 6.65, 24.45], [3.938, 1.395, 24.083], [9.083, 6.676, 19.966], [6.323, 3.328, 14.493], [6.521, 10.146, 22.982], [0.154, 8.4, 22.695], [9.303, 4.971, 17.937], [6.902, 3.081, 20.868], [8.158, 8.449, 16.536], [10.056, 1.382, 19.728], [9.186, 1.4, 24.086], [2.916, 8.279, 20.428], [0.156, 1.404, 22.696], [2.683, 4.895, 22.497], [1.268, 6.649, 22.979], [9.208, 9.44, 19.491], [4.144, 6.797, 20.501], [0.154, 4.899, 22.693], [7.947, 5.799, 12.834], [8.391, 7.805, 13.733], [0.056, 3.924, 16.105], [4.326, 2.611, 18.226], [6.017, 9.317, 9.456], [2.794, 3.428, 15.319], [7.665, 0.194, 16.778], [6.581, 0.974, 18.716], [9.557, 6.311, 15.434], [5.327, 4.153, 16.19], [7.746, 10.106, 12.033], [5.677, 6.947, 16.721], [9.822, 4.122, 20.259], [9.134, 8.081, 15.244], [8.123, 3.917, 14.137], [8.172, 10.213, 14.707], [6.929, 10.319, 13.581], [6.602, 1.402, 13.719], [10.09, 3.076, 13.856], [6.921, 2.203, 16.185], [0.204, 10.244, 19.474], [5.073, 5.878, 15.605], [2.548, 7.554, 16.72], [5.397, 9.593, 14.301]]}, "structure_after_r2SCAN": {"cell_angstrom": [10.5, 10.5, 30.0], "elements": "O O O O O Si Si Si Si O Si Si O O O O O O O O Si Si O O Si Si O O O O Si O O Si Si O O Si O O Si Si Si Si O Si O O O O O O Si Si O O O Si O O O O O Si O O O O O Si O O Hf O Hf Hf Hf Hf O O O O O O O O O O O Hf O O O O O O O O O O O O O O Hf Hf Hf O O O O O Hf Hf Hf O O O O O Hf Hf Hf Hf Hf Hf O Hf O Hf Hf O O O O O Hf Hf O O Hf O O O Y O O O O O Y O O O O O O V O O V O Y O V V Y O", "tags": "011010011110010011100101011000111100001111111011100001110000000000111001221111211121211221222121121212211212212121211212122122221122111121222112111111111111111111111111", "positions_angstrom": [[1.5, 6.109, 8.823], [0.971, 3.511, 10.658], [10.335, 9.633, 11.916], [9.453, 1.032, 5.496], [5.982, 5.401, 14.163], [4.208, 8.184, 6.501], [9.647, 2.476, 6.291], [9.993, 5.174, 16.429], [0.703, 8.555, 11.134], [3.579, 6.892, 10.194], [7.409, 4.116, 9.782], [3.072, 6.487, 8.69], [7.533, 4.379, 8.192], [9.834, 4.651, 12.23], [8.498, 3.562, 5.878], [2.8, 2.696, 7.815], [2.157, 1.328, 10.107], [9.81, 5.203, 9.49], [2.741, 9.39, 15.569], [9.347, 2.106, 7.854], [7.524, 4.675, 6.606], [9.974, 4.131, 10.688], [7.769, 8.031, 7.935], [2.184, 2.394, 12.684], [6.704, 9.218, 7.965], [0.011, 6.582, 9.101], [3.402, 6.207, 14.92], [3.265, 4.152, 5.731], [8.193, 6.123, 6.222], [9.105, 8.671, 5.695], [2.244, 2.629, 11.066], [3.813, 0.994, 14.498], [9.202, 0.466, 9.987], [4.202, 10.036, 15.184], [9.963, 10.041, 6.008], [0.976, 9.902, 5.488], [5.645, 8.907, 6.78], [2.952, 1.328, 8.68], [4.11, 9.385, 11.107], [9.387, 1.474, 12.486], [5.214, 2.671, 11.138], [2.998, 8.26, 10.848], [9.147, 0.2, 11.574], [2.522, 1.947, 14.222], [7.272, 5.37, 10.778], [2.338, 2.895, 6.259], [5.4, 1.032, 11.226], [5.53, 3.297, 12.577], [3.711, 3.203, 10.752], [3.351, 7.867, 7.854], [0.69, 3.065, 6.126], [9.98, 10.101, 7.63], [4.397, 5.188, 6.369], [5.029, 10.354, 10.166], [5.037, 10.082, 16.595], [1.932, 7.941, 12.084], [5.934, 4.643, 6.166], [2.359, 10.478, 6.103], [3.961, 5.355, 7.938], [3.424, 9.337, 5.681], [2.252, 0.192, 7.735], [2.692, 1.472, 5.509], [4.458, 0.77, 8.944], [8.807, 7.499, 6.828], [10.143, 7.243, 7.691], [4.354, 6.725, 5.754], [10.216, 7.498, 10.415], [8.687, 3.214, 10.333], [6.126, 3.147, 9.918], [9.003, 0.622, 8.411], [7.481, 0.161, 7.982], [1.784, 8.965, 9.963], [3.741, 4.512, 23.858], [4.891, 2.761, 24.283], [4.949, 6.215, 18.62], [6.038, 2.724, 17.708], [7.599, 7.864, 20.188], [0.123, 5.411, 19.252], [10.141, 2.77, 24.287], [0.594, 6.132, 17.234], [1.177, 6.544, 20.457], [3.445, 5.288, 17.511], [2.449, 2.768, 24.234], [0.007, 8.728, 15.304], [5.211, 4.512, 22.469], [0.973, 9.49, 20.55], [6.54, 6.179, 20.616], [5.21, 8.014, 22.466], [10.137, 9.769, 24.282], [4.962, 9.622, 18.676], [7.695, 9.768, 24.232], [7.737, 8.017, 22.275], [5.212, 1.015, 22.464], [6.159, 8.016, 18.751], [2.446, 9.765, 24.229], [3.807, 9.645, 20.188], [7.994, 2.524, 18.549], [2.49, 1.02, 22.274], [1.176, 3.786, 18.5], [2.488, 8.019, 22.27], [3.531, 8.001, 18.194], [4.888, 9.764, 24.279], [4.886, 6.262, 24.281], [1.411, 1.606, 17.272], [2.708, 3.313, 17.227], [1.076, 9.77, 22.756], [0.792, 0.03, 16.126], [7.739, 4.516, 22.277], [10.137, 6.266, 24.283], [1.101, 1.203, 14.541], [7.694, 6.27, 24.232], [6.755, 9.792, 20.616], [6.33, 2.764, 22.757], [7.716, 1.088, 20.115], [1.079, 2.77, 22.758], [0.949, 9.365, 17.917], [6.222, 4.587, 18.575], [7.741, 1.02, 22.276], [9.532, 0.796, 16.787], [7.698, 2.768, 24.234], [10.032, 2.614, 17.947], [3.739, 8.013, 23.855], [8.989, 8.017, 23.86], [7.724, 4.482, 20.038], [6.325, 6.264, 22.758], [8.992, 4.516, 23.861], [2.445, 6.269, 24.225], [3.744, 1.014, 23.858], [8.882, 6.337, 19.759], [6.301, 3.115, 14.402], [6.327, 9.765, 22.757], [-0.04, 8.019, 22.47], [9.111, 4.666, 17.692], [6.701, 2.721, 20.65], [8.045, 8.186, 16.398], [9.877, 1.061, 19.528], [8.993, 1.019, 23.861], [2.728, 7.945, 20.21], [-0.038, 1.023, 22.47], [2.49, 4.514, 22.272], [1.074, 6.268, 22.754], [9.028, 9.109, 19.262], [3.944, 6.46, 20.265], [-0.04, 4.518, 22.468], [7.844, 5.623, 12.785], [8.22, 7.645, 13.586], [-0.017, 3.701, 15.923], [4.142, 2.303, 18.063], [5.994, 9.277, 9.44], [2.674, 3.211, 15.192], [7.514, -0.095, 16.633], [6.404, 0.657, 18.533], [9.424, 6.076, 15.217], [5.211, 3.872, 16.043], [7.69, 9.96, 11.906], [5.495, 6.7, 16.55], [9.652, 3.79, 19.998], [9.002, 7.859, 15.082], [8.084, 3.742, 14.086], [8.059, 9.974, 14.572], [6.826, 10.117, 13.434], [6.508, 1.195, 13.612], [10.077, 2.978, 13.736], [6.815, 1.92, 16.054], [0.018, 9.93, 19.24], [4.885, 5.598, 15.468], [2.363, 7.31, 16.468], [5.28, 9.379, 14.106]]}, "run_times": ["melt and quench of 2 cells with the learned potential PET-MAD, 64 runs (168 atoms): 2,280 to 5,525 s each on 4 vCPUs (AMD EPYC, Intel Xeon).", "r²SCAN relaxation, 128 runs (168 atoms): 89 to 735 s each on 16 vCPUs (AMD EPYC, Intel Xeon).", "HSE06 single point, 4 runs (168 atoms): 454 to 712 s each on 16 vCPUs (AMD EPYC)."]}